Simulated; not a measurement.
{"material": "amorphous HfSiO₄", "defect": "Co in place of Si", "method": "These results are calculated by density functional theory, in the hybrid HSE06 unless a key names another functional. The film is modelled by 6 periodic cells, with no surface, which were chosen from 8 for a low energy, a wide gap and few dangling bonds. First the learned potential PET-MAD-S 1.6 quenched them from the melt at about 70 K/ps, with springs to keep hot anions from pairing. r²SCAN then aged each by keeping whichever of over 100 local disturbances lowered it, and r²SCAN+rVV10 relaxed it to zero stress. Plain r²SCAN then relaxed its atoms once more. Each site is a random Si atom of a cell. The film only relaxes about the defect, and isn't melted or annealed with it, so an impurity that was there during growth may be bonded otherwise. Our plane-wave PAW DFT code relaxed each charge at fixed volume and spin, first in r²SCAN (500 eV) from distorted starts and from the neighbouring charges' structures, and then in HSE06 (450 eV) from the best of those, at Γ. Spin–orbit coupling and zero-point motion are left out. Charged cells have Kumagai and Oba's correction, and vertical levels that of Gake et al., both in our own code, with the film's dielectric constants from perturbation theory in r²SCAN, at Γ in one to three of its cells.", "known_error": "In our tests, mostly on vacancies, H and main-group guests in oxides and nitrides, a site's thermodynamic level in HSE06 moved by 0.05 eV in VASP at the same structures (root mean square), by 0.2 in a cell four times as large, and by 0.2 with 60% more starts, which moved a mean of six sites by 0.1. Most hardly moved, and a few by 1 eV or more. Those starts moved HSE06's vertical levels by 0.4 eV, and formation energies in both HSE06 and r²SCAN by 0.2, apart from two sites in Si₃N₄. Where we compared them, HSE06's gaps of such cells lay from about 1.5 eV under measured ones (SiO₂ and AlN) to about 1 over (Nb₂O₅), so whether a level near an edge is in a real film's gap isn't settled.", "check_against_measurements": "In HSE06, eleven vertical levels in amorphous oxides were 0.9 eV from measured absorption, photoemission and detrapping energies (root mean square), which misses our bar of 0.6, though an absorption also has the attraction that these leave out. The error in a change was 1.2 eV, against 2.1 for predicting none. HSE06's thermodynamic levels in two silicate glasses failed against redox potentials in melts: under 80% of pairs were in order, and changes were worse than predicting none. A melt compensates each charge and these cells don't, and the errors follow the defect's charge, by about 1 eV for each unit.", "definitions": "A level is the Fermi level at which two relaxed charges are equal in energy, whatever barrier lies between them. A vertical level keeps the atoms of its first charge, and has no attraction between electron and hole. Each method's edges are its own highest filled and lowest empty levels of the same cell with nothing added. They can be tail states, and they and the film's own traps can lie on the miscoordinated atoms that a fast quench leaves. U is the level at which a charge gains an electron less that at which it loses one. It is given only at sites where every carrier is on or beside the defect, and the spin on the Co changes in both steps with no bond between anions made or broken, so its mean needn't be the difference of the mean levels. A carrier counts as spread if under about half of it lies in a sphere of 15 atoms' volume. So small a cell can't hold a shallow, hydrogen-like state. A state with no unpaired electron is spin-restricted. Each method has its own state of each charge, which is the lowest that it found, except that one with a spread carrier has to be 0.7 eV lower to count, and one with a carrier trapped elsewhere 0.5 eV. Charges that weren't tried can be lower, as the film itself can trap further carriers. A bond is any contact within 0.45 Å of the covalent radii's sum that no third atom bridges at over 80°. Formation energies have the Fermi level at the method's own valence edge, and exchange atoms with fcc Co and Si. They leave out what the glass itself gained, where undoing the defect shows a gain. If the Co held all the change, its formal valence would be the charge plus 4. An atom's spin or share is that in its Voronoi cell.", "charges_tried": ["+1", "0", "−1", "−2", "−3"], "site": "4 of 6", "place_angstrom": [10.43, 6.18, 2.49], "bonds_of_the_Si_that_was_there_in_r2scan": "O at 1.60, O at 1.60, O at 1.62, O at 1.69 Å", "the_host_cells_atoms_by_number_of_bonds_in_r2scan": {"Hf": {"5": 4, "6": 9, "7": 5}, "O": {"2": 37, "3": 33, "4": 2}, "Si": {"4": 18}}, "structure_before_relaxing_made_from_the_r2scan_host": {"lattice_angstrom": [[11.671, 0.136, -0.065], [0.136, 11.793, 0.113], [-0.066, 0.114, 11.023]], "positions_angstrom": {"Hf1": [11.41, 11.2, 8.56], "Hf2": [4.65, 9.94, 5.41], "Hf3": [6.62, 8.73, 2.95], "Hf4": [5.67, 0.86, 3.98], "Hf5": [9.27, 8.8, 1.05], "Hf6": [10.23, 3.2, 1.16], "Hf7": [3.83, 8.27, 1.97], "Hf8": [5.29, 6.45, 5.55], "Hf9": [5.61, 5.52, 9.22], "Hf10": [6.31, 8.98, 8.08], "Hf11": [10.28, 2.3, 8.36], "Hf12": [6.39, 11.01, 0.47], "Hf13": [8.24, 10.66, 5.15], "Hf14": [5.71, 2.35, 0.66], "Hf15": [7.97, 11.83, 8.65], "Hf16": [9.15, 7.39, 5.7], "Hf17": [7.79, 4.68, 6.71], "Hf18": [9.25, 2.15, 4.93], "O19": [7.54, 10.64, 6.95], "O20": [0.67, 1.09, 8.43], "O21": [11.48, 3.58, 7.49], "O22": [1.17, 6.86, 9.68], "O23": [1.81, 2.32, 6.34], "O24": [0.93, 4.69, 5.54], "O25": [10.71, 7.82, 8.32], "O26": [3.38, 10.98, 4.02], "O27": [9.76, 3.53, 10.1], "O28": [8.96, 8.13, 10.3], "O29": [9.8, 1.26, 1.34], "O30": [9.29, 5.88, 3.7], "O31": [0.27, 10.84, 6.74], "O32": [4.72, 10.29, 7.57], "O33": [9.98, 5.2, 1.3], "O34": [6.14, 0.87, 2.03], "O35": [3.28, 0.73, 7.89], "O36": [2.2, 9.01, 2.75], "O37": [5.1, 0.8, 10.74], "O38": [0.75, 9.47, 9.25], "O39": [7.55, 3.04, 0.27], "O40": [1.28, 7.79, 7.23], "O41": [2.63, 3.85, 2.88], "O42": [7.49, 4.55, 8.91], "O43": [5.82, 8.44, 6.19], "O44": [0.48, 3.04, 1.47], "O45": [7.77, 3.82, 4.8], "O46": [8.24, 8.19, 7.69], "O47": [6.71, 10.28, 9.63], "O48": [8.19, 11.91, 10.83], "O49": [2.85, 3.02, 0.34], "O50": [10.01, 11.86, 4.85], "O51": [3.21, 7.4, 0.32], "O52": [4.95, 3.49, 9.88], "O53": [6.02, 0.78, 8.04], "O54": [11.15, 2.63, 5.03], "O55": [9.58, 10.19, 8.83], "O56": [1.72, 5.28, 0.78], "O57": [2.62, 9.2, 5.48], "O58": [9.0, 2.96, 6.75], "O59": [11.02, 7.04, 5.2], "O60": [4.76, 8.36, 3.94], "O61": [8.16, 2.05, 8.95], "O62": [5.77, 5.23, 7.15], "O63": [3.35, 5.34, 9.81], "O64": [4.64, 2.51, 4.15], "O65": [10.49, 0.72, 9.95], "O66": [5.55, 7.44, 8.97], "O67": [5.17, 9.63, 1.46], "O68": [9.67, 0.57, 7.51], "O69": [6.45, 5.68, 0.0], "O70": [5.45, 6.95, 2.13], "O71": [7.2, 4.95, 2.42], "O72": [1.85, 6.92, 4.72], "O73": [10.32, 10.45, 0.78], "O74": [4.59, 5.15, 4.21], "O75": [0.56, 10.4, 4.23], "O76": [7.75, 9.99, 1.79], "O77": [9.26, 3.27, 3.03], "O78": [0.17, 5.55, 3.18], "O79": [9.28, 5.81, 6.89], "O80": [6.27, 10.54, 4.17], "O81": [7.31, 6.32, 5.37], "O82": [7.77, 7.42, 1.72], "O83": [2.49, 3.04, 8.75], "O84": [10.49, 7.73, 2.14], "O85": [10.0, 9.55, 5.61], "O86": [8.04, 8.71, 4.37], "O87": [7.51, 0.94, 4.7], "O88": [4.97, 3.69, 1.9], "O89": [4.8, 0.22, 5.76], "O90": [3.67, 6.99, 6.59], "Si91": [9.37, 8.56, 8.81], "Si92": [6.72, 6.18, 1.47], "Si93": [3.33, 3.66, 9.94], "Si94": [0.61, 7.98, 8.66], "Si95": [9.82, 11.92, 0.34], "Si96": [11.12, 10.73, 5.34], "Si97": [4.7, 0.16, 7.4], "Si98": [4.22, 3.85, 3.33], "Si99": [2.11, 9.98, 4.02], "Si100": [0.49, 3.26, 6.1], "Si101": [2.05, 1.76, 7.84], "Si102": [0.53, 5.99, 4.7], "Si103": [2.3, 6.34, 10.68], "Si104": [8.12, 3.38, 9.85], "Si105": [1.89, 3.8, 1.45], "Si106": [8.33, 4.56, 3.47], "Si107": [2.34, 7.66, 6.06], "Co108": [10.43, 6.18, 2.49]}}, "gap_in_hse06_ev": 5.93, "gap_in_r2scan_ev": 4.77, "levels": [{"charges": "+1/0", "above_valence_edge_in_hse06_ev": 0.35, "below_conduction_edge_in_hse06_ev": 5.59, "above_valence_edge_in_r2scan_ev": 0.13}, {"charges": "0/−1", "above_valence_edge_in_hse06_ev": 1.69, "below_conduction_edge_in_hse06_ev": 4.25, "above_valence_edge_in_r2scan_ev": 1.47}, {"charges": "−1/−2", "above_valence_edge_in_hse06_ev": 3.27, "below_conduction_edge_in_hse06_ev": 2.66, "above_valence_edge_in_r2scan_ev": 2.8}, {"charges": "−2/−3", "above_valence_edge_in_hse06_ev": 5.69, "below_conduction_edge_in_hse06_ev": 0.25, "above_valence_edge_in_r2scan_ev": 4.59}], "vertical_levels": [{"from_charge": "+1", "to_charge": "0", "above_valence_edge_in_hse06_ev": 1.75, "below_conduction_edge_in_hse06_ev": 4.19}, {"from_charge": "0", "to_charge": "−1", "above_valence_edge_in_hse06_ev": 2.82, "below_conduction_edge_in_hse06_ev": 3.12}, {"from_charge": "−1", "to_charge": "0", "above_valence_edge_in_hse06_ev": 0.58, "below_conduction_edge_in_hse06_ev": 5.36}, {"from_charge": "−1", "to_charge": "−2", "above_valence_edge_in_hse06_ev": 4.91, "below_conduction_edge_in_hse06_ev": 1.03}, {"from_charge": "−2", "to_charge": "−1", "above_valence_edge_in_hse06_ev": 1.27, "below_conduction_edge_in_hse06_ev": 4.66}, {"from_charge": "−3", "to_charge": "−2", "above_valence_edge_in_hse06_ev": 4.33, "below_conduction_edge_in_hse06_ev": 1.6}], "u_by_charge_in_hse06_ev": {"0": 1.34, "−1": 1.58, "−2": 2.42}, "states_in_hse06": [{"charge": "+1", "unpaired_electrons": 4, "carriers": "on or beside the defect", "lowest_of_the_charges_tried_at_fermi_levels": "below 0.35 eV", "formation_energy_in_r2scan_ev": 6.93, "correction_included_in_hse06_ev": 0.24, "bonds_of_the_added_Co": "O at 1.69, O at 1.70, O at 1.79, O at 1.89, O at 1.93 Å", "atoms_with_most_spin": [{"atom": "Co108", "spin": 2.45}, {"atom": "O33", "spin": 0.75, "from_the_added_atom_angstrom": 1.7, "bonds": "Co at 1.70, Hf at 2.27 Å"}, {"atom": "O84", "spin": 0.46, "from_the_added_atom_angstrom": 1.7, "bonds": "Co at 1.69, Hf at 1.99 Å"}, {"atom": "O30", "spin": 0.16, "from_the_added_atom_angstrom": 1.9, "bonds": "Si at 1.62, Co at 1.89, Hf at 2.23 Å"}], "other_minima": [{"uncorrected_energy_over_this_in_hse06_ev": -0.35, "unpaired_electrons": 4, "carriers": "some trapped elsewhere in the film"}, {"uncorrected_energy_over_this_in_hse06_ev": 0.24, "unpaired_electrons": 2}, {"uncorrected_energy_over_this_in_hse06_ev": 0.27, "unpaired_electrons": 2}, {"uncorrected_energy_over_this_in_hse06_ev": 0.38, "unpaired_electrons": 4}, {"uncorrected_energy_over_this_in_hse06_ev": 0.46, "unpaired_electrons": 0}], "unpaired_electrons_tried_in_either_method": [0, 2, 4], "starts": {"HSE06": 10, "r²SCAN": 23}, "largest_force_ev_per_angstrom": 0.044, "relaxed_positions_of_atoms_that_moved_over_0.15_angstrom": {"Hf8": [5.25, 6.38, 5.69], "O24": [0.9, 4.72, 5.7], "O30": [9.1, 5.88, 3.89], "O33": [10.11, 5.4, 1.48], "O40": [1.13, 7.71, 7.11], "O59": [11.05, 6.97, 4.58], "O78": [0.39, 5.25, 3.14], "O79": [9.41, 5.81, 6.77], "O81": [7.28, 6.33, 5.52], "O84": [10.56, 7.92, 2.14], "Si102": [0.71, 5.85, 4.61], "Co108": [10.58, 6.36, 2.81]}}, {"charge": "0", "unpaired_electrons": 5, "carriers": "on or beside the defect", "lowest_of_the_charges_tried_at_fermi_levels": "above 0.35 eV and below 1.69 eV", "formation_energy_in_r2scan_ev": 7.06, "bonds_of_the_added_Co": "O at 1.72, O at 1.73, O at 1.76, O at 1.89 Å", "atoms_with_most_spin": [{"atom": "Co108", "spin": 3.31}, {"atom": "O33", "spin": 0.58, "from_the_added_atom_angstrom": 1.7, "bonds": "Co at 1.72, Hf at 2.07 Å"}, {"atom": "O84", "spin": 0.44, "from_the_added_atom_angstrom": 1.7, "bonds": "Co at 1.73, Hf at 1.95 Å"}, {"atom": "O78", "spin": 0.35, "from_the_added_atom_angstrom": 1.8, "bonds": "Si at 1.63, Co at 1.76 Å"}], "other_minima": [{"uncorrected_energy_over_this_in_hse06_ev": 0.32, "unpaired_electrons": 3}, {"uncorrected_energy_over_this_in_hse06_ev": 0.66, "unpaired_electrons": 1}], "unpaired_electrons_tried_in_either_method": [1, 3, 5], "starts": {"HSE06": 3, "r²SCAN": 19}, "largest_force_ev_per_angstrom": 0.028, "relaxed_positions_of_atoms_that_moved_over_0.15_angstrom": {"O78": [0.31, 5.44, 3.18], "O84": [10.59, 7.94, 2.11]}}, {"charge": "−1", "unpaired_electrons": 4, "carriers": "on or beside the defect", "lowest_of_the_charges_tried_at_fermi_levels": "above 1.69 eV and below 3.27 eV", "formation_energy_in_r2scan_ev": 8.54, "correction_included_in_hse06_ev": 0.11, "bonds_of_the_added_Co": "O at 1.76, O at 1.77, O at 1.85, O at 2.00 Å", "atoms_with_most_spin": [{"atom": "Co108", "spin": 3.13}, {"atom": "O33", "spin": 0.28, "from_the_added_atom_angstrom": 1.8, "bonds": "Co at 1.77, Hf at 1.96 Å"}, {"atom": "O84", "spin": 0.26, "from_the_added_atom_angstrom": 1.8, "bonds": "Co at 1.76, Hf at 1.91 Å"}, {"atom": "O78", "spin": 0.16, "from_the_added_atom_angstrom": 1.9, "bonds": "Si at 1.59, Co at 1.85 Å"}], "unpaired_electrons_tried_in_either_method": [0, 2, 4], "starts": {"HSE06": 1, "r²SCAN": 16}, "largest_force_ev_per_angstrom": 0.009, "relaxed_positions_of_atoms_that_moved_over_0.15_angstrom": {"Hf16": [9.23, 7.28, 5.49], "O33": [9.77, 5.14, 1.19], "O59": [11.13, 7.01, 5.1], "O78": [0.35, 5.43, 3.1], "O84": [10.6, 8.06, 2.18], "Si102": [0.61, 5.91, 4.6], "Co108": [10.49, 6.31, 2.31]}}, {"charge": "−2", "unpaired_electrons": 3, "carriers": "on or beside the defect", "lowest_of_the_charges_tried_at_fermi_levels": "above 3.27 eV and below 5.69 eV", "formation_energy_in_r2scan_ev": 11.33, "correction_included_in_hse06_ev": 0.36, "bonds_of_the_added_Co": "O at 1.91, O at 1.93, O at 1.94, O at 2.08 Å", "atoms_with_most_spin": [{"atom": "Co108", "spin": 2.7}], "unpaired_electrons_tried_in_either_method": [1, 3], "starts": {"HSE06": 1, "r²SCAN": 18}, "largest_force_ev_per_angstrom": 0.02, "relaxed_positions_of_atoms_that_moved_over_0.15_angstrom": {"Hf2": [4.57, 9.74, 5.54], "Hf4": [5.58, 0.74, 4.04], "Hf5": [9.33, 8.88, 1.32], "Hf8": [5.33, 6.54, 5.42], "Hf16": [9.52, 7.36, 4.9], "Hf17": [7.88, 4.93, 6.45], "O19": [7.66, 10.53, 7.05], "O24": [0.93, 4.52, 5.4], "O28": [9.55, 8.1, 10.64], "O29": [9.94, 1.25, 1.25], "O30": [9.55, 5.67, 3.81], "O31": [0.21, 10.9, 6.6], "O33": [9.39, 4.95, 1.52], "O38": [0.82, 9.51, 9.04], "O40": [1.38, 7.58, 7.25], "O43": [6.1, 8.54, 6.2], "O44": [0.35, 3.55, 1.39], "O45": [7.94, 3.9, 4.66], "O46": [8.08, 8.04, 8.43], "O49": [2.63, 3.45, 0.47], "O51": [3.35, 7.75, 0.03], "O52": [4.85, 3.58, 10.02], "O54": [11.12, 2.44, 5.17], "O56": [2.07, 5.79, 0.98], "O57": [2.36, 9.24, 5.37], "O58": [8.98, 3.13, 6.74], "O59": [11.49, 7.06, 4.94], "O62": [5.87, 5.42, 7.08], "O66": [5.37, 7.41, 8.99], "O72": [2.28, 6.62, 4.84], "O75": [0.58, 10.61, 4.04], "O77": [9.28, 3.03, 2.98], "O78": [0.75, 5.45, 2.95], "O79": [9.27, 6.22, 6.52], "O81": [7.21, 6.4, 5.0], "O83": [2.47, 3.01, 8.92], "O84": [10.29, 7.97, 2.7], "O85": [10.1, 9.52, 5.39], "O86": [8.11, 8.79, 4.22], "O89": [4.7, 0.07, 5.82], "O90": [3.88, 7.69, 6.48], "Si91": [9.46, 8.51, 9.08], "Si93": [3.23, 3.8, 10.08], "Si96": [11.12, 10.79, 5.15], "Si102": [0.87, 5.84, 4.51], "Si103": [2.44, 6.59, 10.62], "Si105": [1.76, 4.32, 1.72], "Si106": [8.56, 4.55, 3.15], "Co108": [10.72, 6.19, 2.16]}}, {"charge": "−3", "unpaired_electrons": 2, "carriers": "on or beside the defect", "lowest_of_the_charges_tried_at_fermi_levels": "above 5.69 eV", "formation_energy_in_r2scan_ev": 15.92, "correction_included_in_hse06_ev": 1.0, "bonds_of_the_added_Co": "O at 1.98, O at 2.03, O at 2.12, O at 2.20 Å", "atoms_with_most_spin": [{"atom": "Co108", "spin": 1.98}], "other_minima": [{"uncorrected_energy_over_this_in_hse06_ev": 0.27, "unpaired_electrons": 4, "carriers": "some trapped elsewhere in the film"}], "unpaired_electrons_tried_in_either_method": [0, 2, 4], "starts": {"HSE06": 2, "r²SCAN": 18}, "largest_force_ev_per_angstrom": 0.019, "relaxed_positions_of_atoms_that_moved_over_0.15_angstrom": {"Hf1": [11.37, 11.23, 8.38], "Hf2": [4.55, 9.69, 5.57], "Hf4": [5.59, 0.67, 4.01], "Hf5": [9.39, 8.81, 1.37], "Hf7": [3.82, 8.17, 1.84], "Hf8": [5.13, 6.46, 5.38], "Hf11": [10.19, 2.36, 8.19], "Hf16": [9.77, 7.47, 4.78], "Hf17": [7.82, 5.04, 6.31], "O19": [7.66, 10.55, 7.05], "O22": [1.17, 6.99, 9.83], "O24": [0.83, 4.45, 5.23], "O28": [9.53, 8.13, 10.62], "O29": [10.0, 1.29, 1.19], "O30": [9.48, 5.77, 3.75], "O31": [0.26, 11.01, 6.55], "O32": [4.64, 10.21, 7.71], "O33": [9.33, 4.93, 1.45], "O38": [0.81, 9.53, 9.0], "O40": [1.39, 7.53, 7.31], "O43": [6.08, 8.54, 6.2], "O44": [0.39, 3.68, 1.33], "O45": [7.95, 3.91, 4.59], "O46": [8.09, 8.04, 8.4], "O49": [2.61, 3.56, 0.43], "O50": [9.91, 11.86, 4.69], "O51": [3.44, 7.86, -0.08], "O52": [4.84, 3.58, 10.01], "O54": [11.1, 2.35, 5.23], "O56": [2.35, 5.91, 1.03], "O57": [2.27, 9.16, 5.33], "O58": [8.96, 3.19, 6.69], "O59": [11.71, 7.11, 4.96], "O62": [5.82, 5.41, 7.05], "O63": [3.36, 5.51, 9.68], "O64": [4.49, 2.27, 4.17], "O65": [10.4, 0.66, 9.79], "O72": [2.43, 6.47, 4.96], "O74": [4.59, 4.9, 4.3], "O75": [0.6, 10.64, 4.0], "O77": [9.39, 3.07, 2.98], "O78": [0.89, 5.59, 2.86], "O79": [9.19, 6.35, 6.37], "O80": [6.24, 10.41, 4.27], "O81": [6.96, 6.34, 4.89], "O84": [10.43, 8.19, 2.86], "O85": [10.17, 9.57, 5.42], "O88": [4.95, 3.47, 1.96], "O89": [4.73, 0.03, 5.82], "O90": [3.84, 7.76, 6.53], "Si91": [9.45, 8.52, 9.07], "Si93": [3.23, 3.85, 10.05], "Si96": [11.15, 10.86, 5.12], "Si98": [4.18, 3.65, 3.38], "Si102": [0.99, 5.82, 4.44], "Si103": [2.54, 6.66, 10.59], "Si105": [1.77, 4.46, 1.73], "Si106": [8.6, 4.58, 3.08], "Co108": [10.59, 6.35, 2.03]}}]}